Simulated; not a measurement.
{"formula": "Ba2BiInSe5", "space_group": "Cmc2_1", "property": "point defect", "of": {"defect": "K on Ba's site", "site": ["Ba", "4a", 0, 0.129, 0.3735]}, "method": {"name": "DD-RSH-CAM supercell at one k-point, with the atoms held where r²SCAN+rVV10 left them after a search in PBEsol, and corrected for its size", "program": "VASP 6.6.1, with our DFT code for the band gap and the permittivities, and pydefect 0.10.1 for the correction", "known_error": "Four deep acceptors' levels were 0.4 to 1.2 eV deeper than measured."}, "notes": ["Charges from +1 to −1 were calculated, in a supercell of 54 atoms whose images lie 11.5 Å apart. There, at one mean-value k-point, away from Γ, VASP relaxed eleven defect structures with PBEsol, and then, with r²SCAN+rVV10, the best at each charge that the defect held. A relaxation stops, often at its first step in the second functional, once it is predicted to gain under 4 meV more in the first or 8 meV in the second, and that gain is counted. One that runs out of steps may have up to 50 meV left. The size correction (after Kumagai and Oba) uses a static permittivity of 16 to 37 by axis. Of two sites it is on the one that is lowest at a charge of −1, by 0.01 eV in PBEsol. Its other charges were started only there, and on another site its levels may differ.", "This K has no valence electron left to give once the defect's charge is −1, so at +1 the further holes are on the host's atoms. Only the nearest neighbours are listed, so longer bonds may be left out."], "caution": "The crystal's structure or ground state is in some doubt; see the notes after the results.", "values": {"host_band_gap_eV": 2.03, "stable_charges": [1, -1], "transition_levels": [{"charges": "+1/-1", "above_valence_band_eV": 0.34, "below_conduction_band_eV": 1.69}]}, "structure": {"cell": {"a": 4.325, "b": 19.093, "c": 13.23}, "sites": [["Ba", "4a", 0, 0.1134, 0], ["Ba", "4a", 0, 0.129, 0.3735], ["Bi", "4a", 0, 0.2163, 0.6632], ["In", "4a", 0, 0.442, 0.2438], ["Se", "4a", 0, 0.045, 0.6322], ["Se", "4a", 0, 0.2847, 0.0177], ["Se", "4a", 0, 0.3125, 0.32], ["Se", "4a", 0, 0.3585, 0.6843], ["Se", "4a", 0, 0.4957, 0.914]], "relaxed_in": "r²SCAN+rVV10", "starting_structure": "a measured one from the Crystallography Open Database"}, "ground_state": {"method": "r²SCAN+rVV10", "program": "our DFT code", "energy_above_hull_meV_per_atom": 0, "magnetic_order": "none"}, "notes_on_the_results": {"notes": ["VASP then ran DD-RSH-CAM on two of the defect's structures and on the perfect cell, with the atoms held. Those are the states that were stable in r²SCAN or might become so, and the hybrid hasn't tested any other charge. The valence-band top is the perfect cell's highest level, moved by r²SCAN's step from its k-point to the true top, and the gap of 2.0 eV is DD-RSH-CAM's by our DFT code. These values leave out spin–orbit coupling, which narrows the ground state's gap by 0.10 eV. DD-RSH-CAM's share of exact exchange falls from 100% at short range to 14% at long range, which is the inverse of the crystal's electronic permittivity, and is half way between at 0.4 Å.", "As the Fermi level rises through the gap, the defect's charge goes from +1 to −1. (+1/−1) lies 0.34 eV above the valence-band top and 1.69 eV below the conduction-band bottom. It takes more than one electron at once (negative U), and there the charge 0 lies 0.32 eV higher by a hydrogen-like estimate.", "Counting from the valence-band top, the study from r²SCAN+rVV10's energies, in HSE06's gap of 1.8 eV, has (+1/−1) at 0.06 eV. That puts (+1/−1) 1.72 eV below HSE06's conduction-band bottom.", "At a charge of −1, it has 8 Se at 3.29 to 3.84 Å, where Ba had 8 Se at 3.26 to 3.78 Å. At a charge of +1, it has 8 Se at 3.08 to 3.82 Å, where Ba had 8 Se at 3.26 to 3.78 Å, and lies 0.3 Å off the site, and one Se atom has moved 1.4 Å off its site, and two Se have formed a bond of 2.41 Å.", "The remaining notes are on the crystal's structure and ground state.", "Spin–orbit coupling narrows the gap in r²SCAN+rVV10 little, if at all. In our tests on such compounds of Pb, Bi or Po, that gap was typically 20 to 30% narrower than HSE06's, which may itself be too wide."]}, "run_times": {"this_property": ["Our DFT code, r²SCAN DFPT permittivity and Born charges with their ground state (18 atoms, 40 k-points, further k-points of its own for the field's response): 96 s on 16 vCPUs (AMD EPYC).", "Our DFT code, RPA@r²SCAN dielectric matrix at one q-point with its ground state (18 atoms, 3 k-points, 2,279 empty bands, 100 eV screening cutoff): 3.8 min on 16 vCPUs (AMD EPYC).", "Our DFT code, DD-RSH-CAM single point (18 atoms, 24 k-points): 1.9 min on 32 vCPUs (AMD EPYC).", "Our DFT code, DD-RSH-CAM's screened stand-in single point with band energies (18 atoms, 24 k-points, bands at 1 k-point): 3.4 min on 32 vCPUs (AMD EPYC).", "Our DFT code, r²SCAN single point, 2 runs (18 atoms): 53 s (20 k-points) and 2.5 min (80 k-points) on 4 vCPUs (Intel Xeon).", "Our DFT code, r²SCAN single point with band energies (18 atoms, 20 k-points, bands at 48 k-points): 37 s on 16 vCPUs (AMD EPYC).", "Our DFT code, r²SCAN single point with band energies, 3 runs (18 atoms): from 70 s (20 k-points, bands at 6 k-points) to 82 s (60 k-points, bands at 4 k-points) on 4 vCPUs (Intel Xeon), summing to 3.9 min.", "Our DFT code, HSE06 single point with band energies (18 atoms, 24 k-points, bands at 1 k-point): 3.5 min on 32 vCPUs (AMD EPYC).", "Our DFT code, r²SCAN DFPT Γ-point phonons, permittivity and Born charges with their ground state (18 atoms, 40 k-points, further k-points of its own for the field's response): 18 min on 4 vCPUs (Intel Xeon 6975P-C).", "pydefect, finite-size charge corrections, 20 runs: 2 to 3 s each on 4 vCPUs, summing to 48 s.", "Its runs, timed or not, include those on the perfect crystal, and the semilocal search for the defect's structures."]}}